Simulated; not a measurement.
{"formula": "YPt8Sb2", "space_group": "C2/m", "property": "plasma frequency and Fermi velocity", "method": {"name": "r²SCAN", "program": "The DFT code and BoltzTraP2 26.3.1", "known_error": "In our tests on 28 metals, its plasma frequencies missed the measured ones by 13% in the median and were mostly too high, most of all in the magnets Fe and FeSn, at 1.7 and 2.6 times the measured."}, "notes": ["BoltzTraP2 interpolated the bands from 1968 irreducible k-points. The sums over the Fermi surface are at 300 K, without spin–orbit coupling. The plasma frequency is Drude's, unscreened. All electrons are taken to have one mean free path λ, which isn't calculated. Correlations that make electrons heavier are left out."], "structure": {"cell": {"a": 13.393, "b": 4.19, "c": 9.299, "beta": 129.44}, "sites": [["Y", "2a", 0, 0, 0], ["Pt", "4i", 0.0731, 0, 0.4234], ["Pt", "4i", 0.2546, 0, 0.8863], ["Pt", "4i", 0.2859, 0, 0.3375], ["Pt", "4i", 0.3514, 0, 0.6941], ["Sb", "4i", 0.4263, 0, 0.2376]], "relaxed_in": "r²SCAN", "starting_structure": "a calculated one from the Open Quantum Materials Database"}, "values": {"plasma_frequency_eV": 3.28, "rms_fermi_velocity_1e5_m_per_s": 3.86, "resistivity_times_mean_free_path_1e-16_ohm_m2": 20.8, "lowest_plasma_frequency_eV": 2.41, "highest_plasma_frequency_eV": 3.8, "resistivity_times_mean_free_path_along_best_axis_1e-16_ohm_m2": 15.7, "resistivity_times_mean_free_path_along_worst_axis_1e-16_ohm_m2": 39.4}, "ground_state": {"method": "r²SCAN", "program": "dft", "energy_above_hull_meV_per_atom": 83, "magnetic_order": "none"}, "notes_on_the_results": {"notes": ["The plasma frequency is 3.80 eV along b, 3.46 at 15° from a and 2.41 at 15° from the normal to the ab plane, with a root mean square of 3.28. On their own k-mesh, these sums have 0.51 states per eV and atom at the Fermi level.", "The resistivity times λ is 15.7 × 10⁻¹⁶ Ω m² along b, 18.2 at 15° from a and 39.4 at 15° from the normal to the ab plane, with a harmonic mean of 20.8."]}, "run_times": {"this_property": ["r²SCAN single point with band energies, 8 runs (11 atoms, 240 k-points): from 14 s (bands at 320 k-points) to 59 s (bands at 984 k-points) on 16 vCPUs, summing to 4.3 min.", "BoltzTraP2, band interpolation and Boltzmann transport, 4 runs (11 atoms, 7 bands): from 3 s (104 irreducible k-points) to 17 s (1,968 irreducible k-points) on 4 vCPUs, summing to 28 s.", "Together these used 71 vCPU-minutes."]}}